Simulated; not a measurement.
{"formula": "C6H16F2N4O2", "space_group": "P1", "property": "band gap", "method": {"name": "HSE06, without phonons or spin–orbit coupling, but for the values that name the coupling", "program": "dft", "known_error": "In our tests on crystals of molecules or rare-gas atoms, HSE06's gap was 2 to 4.6 eV narrower than our G₀W₀'s and 3.8 narrower than one measured band gap, though 0.3 above one edge of absorption."}, "notes": ["HSE06's band edges were sought on its k-mesh, at points where the ground state's bands lie at or near their edges, and where its own levels pointed to a narrower gap. So a place that symmetry doesn't fix is usually taken from those bands, and is only rough.", "Coordinates of k are in the reciprocal axes of the conventional cell."], "values": {"band_gap_eV": 6.77, "gap_type": "direct", "valence_top_at": "near k = (0.4, 0.01, −0.6)", "conduction_bottom_at": "near k = (0.4, 0.01, −0.6)", "least_direct_gap_eV": 6.77, "band_gap_with_spin_orbit_eV": 6.77}, "structure": {"cell": {"a": 5.098, "b": 8.993, "c": 10.517, "alpha": 90.94, "beta": 104.73, "gamma": 94.01}, "sites": [["C", "1a", 0, 0, 0], ["C", "1a", -0.0012, 0.0071, 0.856], ["C", "1a", 0.085, 0.6292, 0.4538], ["C", "1a", 0.1082, 0.5076, 0.2446], ["C", "1a", 0.1248, 0.5143, 0.677], ["C", "1a", 0.1849, 0.652, 0.6026], ["C", "1a", 0.2182, 0.4099, 0.0487], ["C", "1a", 0.2204, 0.5112, 0.3929], ["C", "1a", 0.3119, 0.9137, 0.1982], ["C", "1a", 0.7663, 0.094, 0.7813], ["C", "1a", 0.806, 0.1487, 0.6507], ["C", "1a", 0.8611, 0.0223, 0.5633], ["H", "1a", 0.0302, 0.1133, 0.043], ["H", "1a", 0.032, 0.0511, 0.2361], ["H", "1a", 0.0814, 0.7437, 0.6321], ["H", "1a", 0.1172, 0.6214, 0.2101], ["H", "1a", 0.112, 0.737, 0.41], ["H", "1a", 0.1937, 0.0604, 0.8485], ["H", "1a", 0.18, 0.4016, 0.4305], ["H", "1a", 0.2529, 0.9832, 0.3732], ["H", "1a", 0.3171, 0.858, 0.0107], ["H", "1a", 0.3661, 0.3502, 0.8961], ["H", "1a", 0.424, 0.3683, 0.2369], ["H", "1a", 0.4412, 0.5364, 0.4173], ["H", "1a", 0.384, 0.145, 0.5706], ["H", "1a", 0.5263, 0.2777, 0.0489], ["H", "1a", 0.5146, 0.7355, 0.7437], ["H", "1a", 0.5341, 0.7861, 0.5922], ["H", "1a", 0.5306, 0.3117, 0.6347], ["H", "1a", 0.6122, 0.8533, 0.35], ["H", "1a", 0.6042, 0.6116, 0.6457], ["H", "1a", 0.5773, 0.2525, 0.4899], ["H", "1a", 0.5675, 0.7124, 0.9728], ["H", "1a", 0.6046, 0.7733, 0.1935], ["H", "1a", 0.5736, 0.0253, 0.764], ["H", "1a", 0.7236, 0.2249, 0.2728], ["H", "1a", 0.7485, 0.1926, 0.8405], ["H", "1a", 0.8041, 0.9511, 0.0104], ["H", "1a", 0.8658, 0.5993, 0.4307], ["H", "1a", 0.8992, 0.544, 0.0142], ["H", "1a", 0.8944, 0.4652, 0.2193], ["H", "1a", 0.974, 0.2344, 0.6678], ["H", "1a", 0.9748, 0.4714, 0.874], ["H", "1a", 0.9838, 0.8941, 0.813], ["O", "1a", 0.0968, 0.0161, 0.5501], ["O", "1a", 0.3147, 0.433, 0.7224], ["O", "1a", 0.6611, 0.9299, 0.5131], ["O", "1a", 0.8843, 0.4931, 0.6874], ["N", "1a", 0.0165, 0.48, 0.974], ["N", "1a", 0.1958, 0.9926, 0.2744], ["N", "1a", 0.2198, 0.9135, 0.068], ["N", "1a", 0.2625, 0.4166, 0.179], ["N", "1a", 0.3692, 0.3285, 0.9913], ["N", "1a", 0.4803, 0.6986, 0.6461], ["N", "1a", 0.5164, 0.8314, 0.253], ["N", "1a", 0.5555, 0.2189, 0.5814], ["F", "1a", 0.4494, 0.7788, 0.8822], ["F", "1a", 0.6852, 0.2985, 0.3633], ["F", "1a", 0.6719, 0.6608, 0.0622], ["F", "1a", 0.7462, 0.17, 0.1858]], "relaxed_in": "r²SCAN+rVV10", "starting_structure": "a measured one from the Crystallography Open Database"}, "ground_state": {"method": "r²SCAN+rVV10", "program": "dft", "energy_above_hull_meV_per_atom": 102, "band_gap_eV": 5.56, "magnetic_order": "none"}, "notes_on_the_results": {"notes": ["The conduction bands are as low at the zone-boundary point k = (0.5, 0, 0), to within 0.01 eV.", "Spin–orbit coupling doesn't change the gap in r²SCAN on this structure, and so is taken not to change HSE06's."]}, "run_times": {"this_property": ["HSE06 single point with band energies (60 atoms, 16 k-points, bands at 6 k-points): 67 s on 16 vCPUs (Intel Xeon).", "r²SCAN single point, 2 runs (60 atoms): 16 s (24 k-points) and 44 s (96 k-points) on 16 vCPUs (Intel Xeon).", "r²SCAN single point with band energies, 2 runs (60 atoms, 24 k-points): 53 s (bands at 62 k-points) and 63 s (bands at 113 k-points) on 16 vCPUs (Intel Xeon).", "r²SCAN+SOC single point with band energies (60 atoms, 24 k-points, with a search for the band edges over many further k-points): 3.3 min on 16 vCPUs (Intel Xeon).", "Together these used 2.0 vCPU-hours.", "Of these, the runs added for a study of the band edges with spin–orbit coupling (methods run: r²SCAN, r²SCAN+SOC) used 1.7 vCPU-hours.", "A calculation may also rest on runs that weren't added for it."]}}